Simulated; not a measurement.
{"material": "amorphous Si₈₈Mg₁₂ oxynitride with 59% N", "nominal_atomic_percent": {"Mg": 4.89, "N": 34.94, "O": 24.28, "Si": 35.89}, "how_its_cells_were_made": "The learned potential PET-MAD-S 1.6 cooled 6 melts of about 102 atoms (starting temperature 3700 to 4100 K) at 81 to 91 K/ps, with its pressure corrected to DFT's, to 45% of their starting temperature, and then to 300 K in a few ps. VASP, in r²SCAN+rVV10 without spin, then relaxed each glass's atoms and volume at 0 K. Springs kept the hot anions from pairing. So fast a quench leaves more disorder than a real glass has, and the composition may really crystallise or unmix.", "cell": "Number 3 of 6. One cell's values scatter about the glass's.", "atoms_in_the_cell": {"Mg": 5, "N": 36, "O": 25, "Si": 37}, "structure": {"method": "A learned potential's quench, last relaxed in r²SCAN+rVV10 by our DFT code.", "cubic_cell_side_angstrom": 10.585, "positions_angstrom": {"Mg": [[4.94, 5.75, 8.87], [2.63, 2.24, 4.94], [6.86, 4.06, 4.78], [8.99, 5.89, 4.79], [9.3, 9.04, 7.43]], "N": [[4.84, 4.02, 4.72], [0.08, 4.4, 7.22], [3.58, 9.63, 10.44], [2.76, 8.64, 7.56], [2.79, 2.93, 3.13], [7.35, 10.54, 3.42], [5.09, 9.82, 7.73], [3.72, 1.93, 0.65], [1.93, 4.16, 0.8], [0.5, 9.5, 6.35], [9.39, 2.31, 7.14], [10.55, 5.56, 10.44], [5.32, 4.29, 7.47], [10.4, 2.4, 9.77], [9.94, 7.6, 9.07], [3.74, 9.34, 5.12], [3.05, 0.84, 6.54], [1.58, 0.58, 8.47], [1.48, 7.91, 10.45], [6.16, 3.29, 9.97], [2.3, 3.27, 8.47], [2.44, 8.47, 2.51], [9.36, 1.69, 2.61], [4.61, 10.35, 2.5], [8.08, 10.36, 6.4], [9.83, 7.66, 4.55], [3.4, 5.79, 3.04], [1.97, 7.35, 5.02], [6.5, 8.67, 4.71], [4.63, 6.72, 6.09], [7.81, 5.53, 0.34], [0.63, 6.45, 2.52], [9.41, 7.85, 0.96], [10.17, 3.92, 2.02], [9.06, 3.8, 4.79], [2.1, 5.72, 8.75]], "O": [[6.63, 8.75, 1.49], [8.38, 10.56, 0.9], [2.76, 4.73, 6.22], [4.08, 4.52, 10.15], [9.3, 0.21, 8.55], [8.41, 2.77, 0.56], [7.1, 5.96, 5.29], [9.82, 9.44, 2.79], [5.89, 0.36, 0.18], [0.14, 10.22, 10.49], [7.26, 9.11, 9.46], [6.93, 1.84, 7.87], [4.43, 1.83, 8.52], [5.01, 3.87, 1.95], [5.72, 0.64, 5.44], [4.85, 8.01, 3.12], [6.03, 6.1, 2.21], [3.95, 7.12, 0.76], [5.04, 7.74, 8.98], [0.88, 2.49, 5.4], [7.59, 4.09, 2.81], [8.5, 6.5, 2.87], [7.02, 7.76, 7.18], [1.01, 1.69, 1.31], [8.47, 4.19, 8.84]], "Si": [[0.87, 6.65, 9.47], [9.81, 3.36, 8.42], [8.8, 0.12, 2.51], [5.72, 2.84, 8.33], [4.51, 10.51, 6.21], [0.58, 5.09, 1.4], [8.32, 1.06, 7.43], [7.08, 9.84, 0.35], [2.82, 8.34, 0.78], [2.49, 4.34, 9.81], [7.08, 10.26, 5.09], [6.29, 7.28, 5.7], [4.44, 4.88, 6.11], [0.54, 8.27, 5.27], [3.97, 4.11, 3.26], [4.4, 0.32, 0.84], [7.72, 3.89, 10.26], [1.74, 4.55, 7.47], [9.15, 6.55, 10.46], [7.5, 5.55, 2.03], [6.18, 9.28, 3.0], [3.32, 7.88, 6.0], [9.11, 3.28, 3.17], [10.18, 3.2, 5.94], [2.31, 2.6, 1.57], [4.57, 6.67, 2.2], [2.85, 1.72, 8.1], [1.84, 10.12, 7.12], [10.49, 8.65, 10.5], [4.82, 3.28, 0.46], [3.69, 9.25, 3.39], [9.75, 7.7, 2.74], [6.26, 8.7, 8.25], [0.09, 0.79, 9.33], [3.91, 9.04, 8.79], [2.06, 6.86, 3.3], [10.04, 2.43, 1.04]]}}, "density": {"method": "The volume that VASP's r²SCAN+rVV10 gave after the learned potential's quench.", "known_error": "It was 4% from the measured density (root mean square) in 45 oxide glasses and dense films.", "g_per_cm3": 2.89}, "thermal_conductivity": {"method": "Calculated by the harmonic theory of Allen and Feldman, in r²SCAN+rVV10 without spin, by our plane-wave PAW DFT code. That relaxed the cell's atoms again at its volume, to 0.003 eV/Å, and found its force constants by perturbation theory, at 500 eV and Γ. They were interpolated to 4×4×4 wavevectors, with the long-ranged forces of the Born charges. A mode's diffusivity sums its couplings to the others by the heat flux, and we gave that sum's delta function a Gaussian's standard deviation of 1.7 meV, which is four spacings of the lower half of the modes. The modes have Bose–Einstein statistics, and the structure is frozen at every temperature. Anharmonicity, the long free paths of sound waves, any electrons' heat and a film's interfaces are left out.", "known_error": "It usually reads low, and it failed its check on films. For about 55 bulk oxide glasses at room temperature, it gave a median 0.8 of the measured value, and 0.65 to 1.1 for eight in ten. About a quarter of those were measured as diffusivities, which we multiplied by our own heat capacities. For 19 oxide and nitride films the median was 0.8 too, but that range was 0.5 to 1.6, and it predicted the changes between one laboratory's films no better than assuming none. In–Zn and In–Ga–Zn oxides read 0.45 to 0.75, and no oxide of Hf or Zr could be checked. Other temperatures are nearly unchecked, and the cold values can be much lower still, as Si₃N₄'s was at 100 K.", "at_300_k_w_per_m_k": 1.13, "along_x_y_and_z_at_300_k_w_per_m_k": [1.17, 1.01, 1.22], "by_temperature_w_per_m_k": {"100 K": 0.447, "150 K": 0.697, "200 K": 0.887, "250 K": 1.03, "300 K": 1.13, "400 K": 1.28, "500 K": 1.37, "600 K": 1.42}}, "dielectric_response": {"method": "Perturbation theory in r²SCAN+rVV10 by our DFT code, on a shifted 2×2×2 mesh, with the ions' part from the harmonic modes at Γ. One soft mode can dominate that part in a cell.", "known_error": "These weren't themselves checked against measurements. In 356 oxide cells both constants were a median 2% above those of a method in VASP, whose static constant erred by about 25% against measured oxides. That one was 1.6 to 1.8 times too high for five of nine films with much La or Zr, and only 0.4 to 0.6 of the four highest measured constants, those of Nb₂O₅, SrTa₂O₆, LaLuO₃ and a bismuth borate.", "electronic_dielectric_constant": 3.42, "static_dielectric_constant": 9.48, "mean_born_charges_e": {"Mg": 2.15, "N": -2.23, "O": -1.92, "Si": 3.18}}, "run_times": ["r²SCAN+rVV10 relaxation, perturbation theory with a field and Allen–Feldman sums in our DFT code (103 atoms): 354 s on 16 vCPUs (AMD EPYC)."]}